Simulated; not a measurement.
{"material": "ZrC on GaN(0001)", "family": "contacts to nitride semiconductors", "design": {"semiconductor": "GaN", "face": "(0001)", "contact": "ZrC"}, "name": "ZrC on GaN(0001)", "semiconductor": "GaN", "semiconductor_face": "(0001)", "contact": "ZrC", "contact_structure": "rock salt", "contact_space_group": "Fm-3m", "spin": "none, so any magnetic order is left out", "terminating_element": null, "segregated_element": null, "method": "Periodic cells of alternating semiconductor and contact, each with two interfaces and its own orientation of the contact, which takes the strain. The learned potential PET-MAD chose each cell's endings and arrangement. Our DFT code then relaxed all but the semiconductor's middle in r²SCAN (PAW, 480 eV). A barrier joins r²SCAN's Fermi level to the bulk's HSE06 band edges through the electrostatic potential in that middle, with spin–orbit coupling in the valence edge. It is the named face's, and the interface energy is the mean of that face's and the opposite one's. The interface energy is against the bulk semiconductor and the strained contact, whose strain energy is the learned potential's, at the chemical potentials given, which are in the middle of any range that is left free, and against the pure element for any added atoms. That with no reservoir has each cell at the potentials that favour it least, of those that the two crystals allow. A relaxation has settled once its forces are under 0.12 eV/Å and the next step promises under 0.03 eV, or once they are under 0.35 eV/Å and two steps have gained under 0.03 eV.", "check_against_measurements": {"summary": "This method failed its comparison with measurements on such contacts. Against published electron barriers of 13 contacts on GaN and AlN, it was 1.16 eV off (root mean square), though studies of n-type and p-type layers differ by more than that among themselves. Within one study, the difference between two contacts was 1.00 eV off, which is worse than the 0.42 eV of predicting none. AlGaN₂, BN, most compounds and interface energies are unchecked. That comparison came before the search was made to favour stoichiometric faces, and a rerun of most of its cases was still worse than predicting none. The calculated gaps of GaN and AlN are 3.15 and 5.61 eV, against a measured 3.43 (Liu et al., MRS Proceedings) and 6.02 (Physical Review B 82, 075208, 2010). So these values are this method's, and aren't known to be a real contact's.", "properties": {}}, "notes": ["with one cell, the barrier is that of the arrangement found, and another search could give a different one", "on this polar face the barrier is rough, as the potential's slope in the semiconductor's middle is followed in a straight line to the face", "every interface is clean and at 0 K; the search lets the outer 3 to 4 Å of each crystal mix, which for a reactive metal can take up most or all of the contact, as that may be only 11 Å thick", "the search is short and can miss the lowest arrangement, and the barriers have no image lowering or band bending", "the k-mesh is shifted to leave out the zone's centre, so states at a band's very edge aren't sampled; a negative barrier means that the Fermi level lies in the band, and its size is rough", "VASP supplied the band edges' small steps from the k-mesh to the true extrema, and the spin–orbit shift", "in choosing the cells, any more or less N than a stoichiometric face has was priced at whichever end of the semiconductor's range of chemical potentials favours it least", "the search could add or remove outer atoms, so the element that meets the contact needn't be the one that usually ends this face"], "electron_barrier_eV": 0.58, "hole_barrier_eV": 2.58, "hse06_band_gap_eV": 3.15, "interface_energy_J_per_m2": 0.39, "interface_energy_with_no_reservoir_J_per_m2": 2.07, "values_are": "means over the cells", "cells_without_a_result": 0, "barrier_standard_error_eV": 0.27, "barrier_standard_error_is": "from the 0.27 eV by which such a contact's cells usually scatter", "chemical_potentials_against_the_elements_eV": {"Ga": -0.65, "N": -0.65, "Zr": -1.07, "C": -1.07}, "cells": [{"contact_face": "(111)", "contact_strains_percent": [-4.3, -4.3], "area_angstrom2": 26.4, "formula": "C12Ga25N27Zr16", "electron_barrier_eV": 0.58, "hole_barrier_eV": 2.58, "interface_energy_J_per_m2": 0.39, "rough_electron_barrier_at_the_opposite_face_eV": -0.88, "depth_of_the_deepest_atom_whose_bonding_differs_from_the_bulks_angstrom": 5.1, "k_mesh": [6, 6, 1], "largest_force_eV_per_angstrom": 0.041, "relaxation_settled": true, "thickest_mixed_layer_angstrom": 1.2, "contact_atoms": 28, "contact_atoms_over_3.6_angstrom_from_the_semiconductors": 15, "structure_from_the_learned_potential": {"lattice_angstrom": [[0.0, 5.523, 0.0], [-4.783, -2.761, 0.0], [2.909, 1.014, 37.081]], "species": ["Zr", "Zr", "Zr", "C", "C", "C", "Zr", "Zr", "Zr", "N", "N", "N", "Ga", "Ga", "Ga", "N", "N", "N", "Ga", "Ga", "Ga", "N", "N", "N", "Ga", "Ga", "Ga", "N", "N", "N", "Ga", "Ga", "Ga", "N", "N", "N", "Ga", "Ga", "Ga", "N", "N", "N", "Ga", "Ga", "Ga", "N", "N", "N", "Ga", "Ga", "Ga", "Ga", "N", "Ga", "N", "N", "Ga", "Zr", "Ga", "N", "N", "N", "Zr", "Zr", "Zr", "C", "C", "C", "Zr", "Zr", "Zr", "C", "C", "C", "Zr", "Zr", "Zr", "C", "C", "C"], "cartesian_positions_angstrom": [[-1.586, 2.762, -15.255], [-3.18, 0.001, -15.255], [-4.775, 2.762, -15.255], [-3.182, 1.841, -13.757], [0.006, 1.841, -13.757], [-1.588, -0.92, -13.757], [-3.182, -1.841, -12.56], [-1.588, 0.921, -12.56], [0.006, 3.682, -12.56], [-1.588, 2.762, -10.816], [-3.182, 0.001, -10.816], [-4.776, -2.761, -10.816], [-1.587, 4.603, -10.019], [-3.181, 1.841, -10.019], [-4.776, -0.92, -10.019], [-1.59, -0.919, -8.127], [-3.185, 1.842, -8.127], [-4.779, -0.918, -8.127], [-1.591, 2.764, -7.438], [-4.779, 2.764, -7.438], [-3.185, 0.002, -7.438], [-3.187, 0.001, -5.524], [0.002, 0.001, -5.524], [-1.593, 2.762, -5.524], [0.002, 1.842, -4.849], [-1.592, -0.919, -4.849], [-3.186, 1.842, -4.849], [0.0, 1.841, -2.917], [-1.594, -0.92, -2.917], [-3.188, 1.841, -2.917], [-3.188, 0.0, -2.277], [0.0, 0.0, -2.277], [-1.594, 2.761, -2.277], [-3.188, 0.0, -0.32], [0.0, 0.0, -0.32], [-1.594, 2.761, -0.32], [0.0, 1.841, 0.32], [-1.594, -0.92, 0.32], [-3.188, 1.841, 0.32], [0.0, 1.841, 2.277], [-1.594, -0.92, 2.277], [-3.188, 1.841, 2.277], [-3.188, 0.0, 2.917], [0.0, 0.0, 2.917], [-1.594, 2.761, 2.917], [-3.195, -0.002, 4.896], [0.013, -0.024, 4.87], [-1.614, 2.778, 4.873], [-0.015, 1.826, 5.57], [-1.597, -0.893, 5.503], [-3.175, 1.823, 5.521], [-1.181, 2.729, 7.731], [-1.418, 4.685, 7.537], [-4.59, 3.133, 7.81], [-3.021, 1.932, 7.593], [0.188, 2.015, 9.0], [-2.81, 0.16, 8.561], [-0.21, 2.768, 10.959], [-1.89, 0.106, 11.023], [-0.414, 4.614, 12.007], [-3.48, -0.703, 12.142], [-1.711, 1.859, 12.061], [-1.892, 3.77, 13.504], [-3.451, 1.046, 13.538], [-0.249, 0.989, 13.542], [-1.869, 0.088, 14.804], [-0.268, 2.854, 14.803], [-3.453, 2.857, 14.835], [-0.274, 4.691, 16.278], [-3.461, -0.823, 16.279], [-1.859, 1.935, 16.278], [-3.459, 1.015, 17.651], [-0.27, 1.012, 17.651], [-1.865, 3.774, 17.651], [-1.865, 0.094, 19.056], [-3.46, 2.855, 19.055], [-0.271, 2.855, 19.057], [-0.272, 4.695, 20.463], [-1.865, 1.934, 20.463], [-3.46, -0.827, 20.463]]}, "structure_relaxed_in_r2scan": {"lattice_angstrom": [[0.0, 5.523, 0.0], [-4.783, -2.761, 0.0], [2.904, 0.971, 37.056]], "species": ["Zr", "Zr", "Zr", "C", "C", "C", "Zr", "Zr", "Zr", "N", "N", "N", "Ga", "Ga", "Ga", "N", "N", "N", "Ga", "Ga", "Ga", "N", "N", "N", "Ga", "Ga", "Ga", "N", "N", "N", "Ga", "Ga", "Ga", "N", "N", "N", "Ga", "Ga", "Ga", "N", "N", "N", "Ga", "Ga", "Ga", "N", "N", "N", "Ga", "Ga", "Ga", "Ga", "N", "Ga", "N", "N", "Ga", "Zr", "Ga", "N", "N", "N", "Zr", "Zr", "Zr", "C", "C", "C", "Zr", "Zr", "Zr", "C", "C", "C", "Zr", "Zr", "Zr", "C", "C", "C"], "cartesian_positions_angstrom": [[-1.585, 2.757, -15.275], [-3.18, -0.006, -15.275], [-4.776, 2.757, -15.274], [-3.18, 1.836, -13.803], [0.009, 1.834, -13.808], [-1.585, -0.926, -13.808], [-3.176, -1.847, -12.595], [-1.581, 0.913, -12.595], [0.013, 3.674, -12.594], [-1.593, 2.762, -10.8], [-3.187, 0.0, -10.8], [-4.782, -2.761, -10.8], [-1.593, 4.603, -10.046], [-3.187, 1.841, -10.047], [-4.782, -0.92, -10.047], [-1.593, -0.92, -8.114], [-3.188, 1.841, -8.114], [-4.782, -0.92, -8.115], [-1.594, 2.762, -7.454], [-4.782, 2.762, -7.454], [-3.188, 0.001, -7.455], [-3.189, 0.001, -5.515], [-0.0, 0.001, -5.515], [-1.595, 2.762, -5.515], [-0.0, 1.842, -4.861], [-1.594, -0.92, -4.861], [-3.189, 1.842, -4.861], [0.0, 1.841, -2.917], [-1.594, -0.92, -2.917], [-3.188, 1.841, -2.917], [-3.188, 0.0, -2.277], [0.0, 0.0, -2.277], [-1.594, 2.761, -2.277], [-3.188, 0.0, -0.32], [0.0, 0.0, -0.32], [-1.594, 2.761, -0.32], [0.0, 1.841, 0.32], [-1.594, -0.92, 0.32], [-3.188, 1.841, 0.32], [0.0, 1.841, 2.277], [-1.594, -0.92, 2.277], [-3.188, 1.841, 2.277], [-3.188, 0.0, 2.917], [0.0, 0.0, 2.917], [-1.594, 2.761, 2.917], [-3.183, 0.023, 4.889], [0.025, -0.005, 4.851], [-1.603, 2.801, 4.859], [-0.001, 1.847, 5.57], [-1.583, -0.866, 5.514], [-3.16, 1.85, 5.54], [-1.171, 2.81, 7.748], [-1.382, 4.747, 7.52], [-4.554, 3.183, 7.81], [-2.984, 1.989, 7.588], [0.199, 2.084, 8.967], [-2.781, 0.202, 8.603], [-0.248, 2.696, 10.993], [-1.918, 0.034, 11.072], [-0.421, 4.539, 12.02], [-3.5, -0.768, 12.149], [-1.746, 1.802, 12.096], [-1.9, 3.71, 13.539], [-3.465, 0.981, 13.559], [-0.264, 0.933, 13.565], [-1.882, 0.035, 14.814], [-0.283, 2.795, 14.828], [-3.466, 2.8, 14.836], [-0.286, 4.638, 16.287], [-3.474, -0.874, 16.288], [-1.87, 1.883, 16.287], [-3.468, 0.965, 17.635], [-0.278, 0.961, 17.635], [-1.875, 3.724, 17.635], [-1.874, 0.045, 19.038], [-3.468, 2.806, 19.038], [-0.28, 2.806, 19.042], [-0.277, 4.647, 20.422], [-1.871, 1.885, 20.422], [-3.466, -0.875, 20.422]]}}], "notes_on_the_results": {"notes": ["in cell 1 one or more of the contact's atoms have at least four N neighbours, as in their nitride, which the mixed layer's thickness can miss; the barrier is that of this reacted interface", "the search could add or remove atoms at the chemical potentials given, as if from a reservoir, and the interface energy includes what that gained; had the two crystals been their only source, with pure elements left over, the same cells would give 2.07 J/m², or less if those elements reacted in turn"]}, "run_times": ["structure search with the learned potential PET-MAD, 2 runs (80 to 181 atoms): 378 to 988 s each on 16 vCPUs (AMD EPYC).", "r²SCAN relaxation in our DFT code (80 atoms): 141 s on 16 vCPUs (AMD EPYC).", "r²SCAN single point in our DFT code (80 atoms): 140 s on 16 vCPUs (AMD EPYC)."]}